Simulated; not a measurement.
{"formula": "Ta2Nb5Pd2", "space_group": "P-1", "property": "orbital make-up of the electronic states", "method": {"name": "r²SCAN, with Löwdin's projections of the states", "program": "our DFT code", "known_error": "In our tests on 61 crystals, our DFT code and VASP agreed within 0.05 eV on a centre and 1 point on a share nine times in ten, but another choice of orbitals often changes a share by 10 to 60% of itself, and typically moves a centre by 0.1 eV, or by 0.3 for an early metal's d and 0.7 for a metal's p."}, "notes": ["Our DFT code projects the states on free atoms' orbitals, made orthogonal by Löwdin's method, and our own script averages over energy, so counts and shares are approximate.", "A shell's centre is the mean energy of the middle 80% of its filled states, over all its element's atoms, and its marks are the means around their 10% and 90% points. Its count includes its share of the bonds, so a formally empty shell has one too.", "Energies are from the Fermi level, and states are counted down to −12 eV, or −17 for Ta 5d and Nb 4d. A shell may have gaps between its marks, so its centre is a mean and needn't be a level. Weight in a distant band can pull a mark far out, and the centre too.", "Densities of states are of both spins, and are converged to about 5%, except beside narrow peaks and in dips. Those at the Fermi level are averaged over about 0.1 eV, so beside a steep edge they take in its tail.", "The rest of the states lies in shells that aren't named, such as most elements' outer s, or in no orbital, as between the atoms. Most metals' empty p shells aren't projected on, so their neighbours' counts and shares take in part of that weight.", "These states are calculated without spin–orbit coupling, which would split Ta 5d."], "values": {"filled_shells": {"Ta 5d": {"electrons_per_atom": 4.0, "centre_eV": -1.96, "lower_mark_eV": -4.1, "upper_mark_eV": -0.4}, "Nb 4d": {"electrons_per_atom": 4.2, "centre_eV": -1.92, "lower_mark_eV": -4.2, "upper_mark_eV": -0.4}, "Pd 4d": {"electrons_per_atom": 9.1, "centre_eV": -3.65, "lower_mark_eV": -4.8, "upper_mark_eV": -1.7}}, "states_at_the_fermi_level_per_eV_per_atom": 0.91, "mean_states_per_eV_per_atom_in_ranges_from_the_fermi_level": {"−1.5 to 0 eV": 1.14, "−0.3 to 0 eV": 0.96, "0 to 0.3 eV": 0.82, "0 to 1.5 eV": 0.68}, "shares_at_the_fermi_level_percent": {"Nb 4d": 57, "Ta 5d": 20, "Pd 4d": 9, "the rest": 14}, "states_at_the_fermi_level_per_eV_per_atom_of_its_element": {"Ta 5d": 0.82, "Nb 4d": 0.93, "Pd 4d": 0.37}}, "structure": {"cell": {"a": 2.798, "b": 7.189, "c": 7.937, "alpha": 99.65, "beta": 91.48, "gamma": 99.78}, "sites": [["Ta", "2i", 0.3207, 0.9917, 0.6663], ["Nb", "1a", 0, 0, 0], ["Nb", "2i", 0.127, 0.3369, 0.551], ["Nb", "2i", 0.4538, 0.3412, 0.207], ["Pd", "2i", 0.192, 0.679, 0.1233]], "relaxed_in": "r²SCAN", "starting_structure": "a calculated one from the Alexandria database"}, "ground_state": {"method": "r²SCAN", "program": "our DFT code", "energy_above_hull_meV_per_atom": 46, "magnetic_order": "none"}, "notes_on_the_results": {"notes": ["Within 1.5 eV of the Fermi level the density of states, per eV and atom and averaged over about 0.1 eV, is highest (1.28) at −0.75 eV. Within 1.5 eV of the Fermi level it is lowest (0.54) at the upper end of that range."]}, "run_times": {"this_property": ["Our DFT code, r²SCAN single point with density of states (9 atoms, 325 k-points, 2,160-point k-mesh for the density of states): 69 s on 16 vCPUs (AMD EPYC)."]}}